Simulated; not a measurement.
{"formula": "Ba2Mg3In", "space_group": "R-3m", "property": "plasma frequency and Fermi velocity", "method": {"name": "r²SCAN", "program": "The DFT code and BoltzTraP2 26.3.1", "known_error": "In our tests on 28 metals, its plasma frequencies missed the measured ones by 13% in the median and were mostly too high, most of all in the magnets Fe and FeSn, at 1.7 and 2.6 times the measured."}, "notes": ["BoltzTraP2 interpolated the bands from 288 irreducible k-points. The sums over the Fermi surface are at 300 K, without spin–orbit coupling. The plasma frequency is Drude's, unscreened. All electrons are taken to have one mean free path λ, which isn't calculated. Correlations that make electrons heavier are left out."], "structure": {"cell": {"a": 6.482, "c": 16.189}, "sites": [["Ba", "6c", 0, 0, 0.3718], ["Mg", "9d", 0.5, 0, 0.5], ["In", "3a", 0, 0, 0]], "relaxed_in": "r²SCAN", "starting_structure": "a calculated one from the Alexandria database"}, "values": {"plasma_frequency_eV": 3.34, "rms_fermi_velocity_1e5_m_per_s": 4.13, "resistivity_times_mean_free_path_1e-16_ohm_m2": 19.9, "lowest_plasma_frequency_eV": 3.2, "highest_plasma_frequency_eV": 3.61, "resistivity_times_mean_free_path_along_best_axis_1e-16_ohm_m2": 17.2, "resistivity_times_mean_free_path_along_worst_axis_1e-16_ohm_m2": 21.5}, "ground_state": {"method": "r²SCAN", "program": "dft", "energy_above_hull_meV_per_atom": 27, "magnetic_order": "none"}, "notes_on_the_results": {"notes": ["The plasma frequency is 3.20 eV in the ab plane and 3.61 along c, with a root mean square of 3.34. On their own k-mesh, these sums have 0.82 states per eV and atom at the Fermi level.", "The resistivity times λ is 21.5 × 10⁻¹⁶ Ω m² in the ab plane and 17.2 along c, with a harmonic mean of 19.9."]}, "run_times": {"this_property": ["r²SCAN single point with band energies, 2 runs (6 atoms, 6×6×6 k-mesh): 12 s (bands at 44 k-points) and 13 s (bands at 116 k-points) on 4 vCPUs (AMD EPYC).", "r²SCAN single point with band energies, 3 runs (6 atoms, 6×6×6 k-mesh): from 8 s (bands at 288 k-points) to 10 s (bands at 320 k-points) on 16 vCPUs (AMD EPYC), summing to 28 s.", "BoltzTraP2, band interpolation and Boltzmann transport, 3 runs (6 atoms, 6 bands): from 3 s (44 irreducible k-points) to 5 s (288 irreducible k-points) on 4 vCPUs (AMD EPYC), summing to 11 s.", "Together these used 9.9 vCPU-minutes."]}}